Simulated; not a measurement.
{"formula": "CaBi6V4O20", "space_group": "P-1", "property": "point defect", "of": {"defect": "Mo on V's site", "site": ["V", "2i", 0.0553, 0.2704, 0.7635]}, "method": {"name": "HSE06 supercell at one k-point, with the atoms held where r²SCAN left them after a search in PBEsol, and corrected for its size", "program": "VASP 6.6.1, with our DFT code for the band gap and the permittivities, and pydefect 0.10.1 for the correction"}, "notes": ["Where Mo has a partly filled d or f shell, its levels are less sure, since its structures and spins come from semilocal functionals, and a hybrid too can misplace such a shell.", "Only the nearest neighbours are listed, so longer bonds may be left out.", "In such a compound of Bi and V, HSE06's gap may be too wide as well as too narrow, and the levels' depths err with it.", "The remaining notes are on the crystal's structure and ground state.", "With spin–orbit coupling a gap in r²SCAN is usually too narrow, so it needn't be nearer the real one than the gap without."], "caution": "Some of these results are doubtful; see the notes after them.", "values": {"host_band_gap_eV": 3.98, "stable_charges": null, "transition_levels": [{"charges": "+1/0", "above_valence_band_eV": null, "below_conduction_band_eV": null}]}, "structure": {"cell": {"a": 7.069, "b": 7.882, "c": 9.441, "alpha": 106.35, "beta": 94.35, "gamma": 112.91}, "sites": [["Ca", "1a", 0, 0, 0], ["Bi", "2i", 0.1975, 0.7113, 0.6714], ["Bi", "2i", 0.3491, 0.1334, 0.5214], ["Bi", "2i", 0.4205, 0.7896, 0.0699], ["V", "2i", 0.0553, 0.2704, 0.7635], ["V", "2i", 0.3363, 0.3845, 0.2543], ["O", "2i", 0.0611, 0.8052, 0.4214], ["O", "2i", 0.0961, 0.2243, 0.2652], ["O", "2i", 0.1181, 0.8355, 0.1341], ["O", "2i", 0.1653, 0.5232, 0.8351], ["O", "2i", 0.2462, 0.1882, 0.7595], ["O", "2i", 0.3366, 0.9094, 0.8939], ["O", "2i", 0.3449, 0.2925, 0.0697], ["O", "2i", 0.3565, 0.6188, 0.3082], ["O", "2i", 0.4488, 0.9651, 0.6286], ["O", "2i", 0.4675, 0.6226, 0.6332]], "relaxed_in": "r²SCAN", "starting_structure": "a calculated one from the Materials Cloud three-dimensional crystals database, as copied in the data set Massive Atomic Diversity"}, "ground_state": {"method": "r²SCAN", "program": "our DFT code", "energy_above_hull_meV_per_atom": 0, "magnetic_order": "none"}, "notes_on_the_results": {"notes": ["Charges from +1 to −1 were calculated, in a supercell of 93 atoms whose images lie 10.5 Å apart. There, at one mean-value k-point, away from Γ, VASP relaxed 13 defect structures with PBEsol, and then, with r²SCAN, the best at each charge that the defect held. A relaxation stops, often at its first step in the second functional, once it is predicted to gain under 4 meV more in the first or 8 meV in the second, and that gain is counted. One that runs out of steps may have up to 50 meV left. The size correction (after Kumagai and Oba) uses a static permittivity of 23 to 79 by axis. Of two sites it is on the one that is lowest at a charge of +1, by 0.19 eV in PBEsol. Its other charges were started only there, and on another site its levels may differ.", "VASP then ran HSE06 on three of the defect's structures and on the perfect cell, with the atoms held. Those are the states that were stable in r²SCAN or might become so, with any other spin that lay lowest in PBEsol but that neither of the two could hold, and the hybrid hasn't tested any other charge. The valence-band top is the perfect cell's highest level, moved by r²SCAN's step from its k-point to the true top, and the gap of 4.0 eV is HSE06's by our DFT code. These values leave out spin–orbit coupling, which narrows the ground state's gap by 0.16 eV.", "The study in r²SCAN has these doubts. An electron traps itself beside it by 0.71 eV, and in the perfect crystal by 0.64 eV, so the defect hardly binds it, and the energy and levels at a charge of 0 aren't counted. The hybrid ran only on its structures, so a level beside a charge of 0 isn't settled here either.", "As the Fermi level rises through the gap, the defect's charge seems to go from +1 to 0. (+1/0) isn't settled, and came out 3.09 eV above the valence-band top and 0.89 eV below the conduction-band bottom. No negative state was found to be stable in the gap (though the crossing (0/−1) lies only 0.03 eV inside the conduction band).", "Counting from the valence-band top, the study from r²SCAN's energies, in the same gap, has (+1/0) at 3.27 eV; (0/−1) unsettled at 3.68 eV. That study's energy at a charge of 0 isn't plain r²SCAN's, whose self-interaction tends to spread a carrier. The trapped electron's energy is taken from its orbital, as calculated in the same structure without that carrier. Not all of that study's levels are settled.", "At a charge of +1, it has 4 O at 1.76 Å, where V had 4 O at 1.70 to 1.73 Å. At a charge of 0, with one unpaired electron and 88% of the atoms' spin on one V, it has 4 O at 1.77 Å, where V had 4 O at 1.70 to 1.73 Å.", "At a charge of 0, HSE06 leaves a force of 0.7 eV/Å, net of any in the perfect cell, on an atom, so that state might gain up to some tenths of an eV by relaxing. With self-interaction taken out, the study in r²SCAN traps an electron 0.71 eV from the conduction-band bottom, at a charge of 0. Methods can differ by half an eV or more on such a carrier, even on one structure.", "The remaining notes are on the crystal's structure and ground state.", "The ground state's band edges weren't searched for again with spin–orbit coupling, so its gap with that may be too wide.", "Without spin–orbit coupling, a wide gap in r²SCAN of an oxide of Bi is typically within about 10% of the measured edge of absorption."], "on_the_method": {"known_error": "Twenty donors' levels were 0.13 eV from measured ones on average, but the eight deeper than 0.1 eV were 0.3 off and the worst 1.2."}}, "run_times": {"this_property": ["Our DFT code, r²SCAN single point (31 atoms, 24 k-points): 11 s on 16 vCPUs (AMD EPYC).", "Our DFT code, HSE06 single point with band energies (31 atoms, 18 k-points, bands at 4 k-points): 3.7 min on 16 vCPUs (AMD EPYC).", "Our DFT code, r²SCAN single point with band energies (31 atoms, 48 k-points, bands at 4 k-points): 14 s on 16 vCPUs (AMD EPYC).", "Our DFT code, r²SCAN DFPT Γ-point phonons, permittivity and Born charges with their ground state (31 atoms, 24 k-points, further k-points of its own for the field's response): 2.0 min on 16 vCPUs (AMD EPYC).", "Our DFT code, r²SCAN DFPT Γ-point phonons with their ground state (31 atoms, 100 k-points): 6.3 min on 16 vCPUs (AMD EPYC).", "pydefect, finite-size charge corrections, 23 runs: 2 to 6 s each on 4 vCPUs (AMD EPYC), summing to 70 s.", "Its runs, timed or not, include those on the perfect crystal, and the semilocal search for the defect's structures."]}}